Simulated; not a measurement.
{"material": "amorphous Y₅₀Zr₅₀ oxide", "nominal_atomic_percent": {"O": 63.64, "Y": 18.18, "Zr": 18.18}, "how_its_cells_were_made": "The learned potential PET-MAD-S 1.6 cooled 6 melts of about 99 atoms (starting temperature 3700 to 4300 K) at 92 to 280 K/ps, with its pressure corrected to DFT's, to 45% of their starting temperature, and then to 300 K in a few ps. VASP, in r²SCAN+rVV10 without spin, then relaxed each glass's atoms and volume at 0 K. Springs kept the hot anions from pairing. So fast a quench leaves more disorder than a real glass has, and the composition may really crystallise or unmix.", "cell": "Number 5 of 6. One cell's values scatter about the glass's.", "atoms_in_the_cell": {"O": 63, "Y": 18, "Zr": 18}, "structure": {"method": "A learned potential's quench, last relaxed in r²SCAN+rVV10 by our DFT code.", "cubic_cell_side_angstrom": 11.02, "positions_angstrom": {"O": [[5.34, 9.13, 6.45], [10.97, 0.64, 8.99], [9.26, 0.3, 3.02], [2.76, 11.0, 9.6], [10.25, 0.86, 0.59], [9.4, 3.6, 5.85], [8.5, 2.77, 9.51], [0.28, 2.97, 3.06], [6.0, 3.08, 3.13], [9.31, 5.01, 7.92], [3.01, 8.37, 8.24], [8.28, 5.86, 4.54], [4.25, 5.35, 8.12], [10.95, 7.57, 5.58], [8.71, 2.9, 3.52], [2.3, 3.83, 6.85], [2.91, 7.19, 5.87], [0.54, 4.91, 5.1], [4.45, 8.59, 1.01], [3.06, 7.28, 2.91], [0.4, 0.15, 4.13], [1.1, 10.1, 6.6], [3.37, 0.97, 6.27], [7.45, 8.55, 0.98], [6.71, 4.26, 6.7], [5.99, 5.04, 0.57], [8.64, 7.85, 8.01], [2.47, 1.57, 3.81], [7.64, 10.38, 8.61], [6.38, 9.02, 3.31], [5.84, 6.62, 5.92], [1.2, 2.47, 0.33], [9.33, 8.47, 2.97], [7.49, 2.69, 0.88], [0.84, 6.04, 7.97], [5.59, 6.32, 3.13], [0.23, 8.61, 8.68], [0.61, 2.21, 5.99], [3.48, 3.16, 1.35], [1.42, 8.83, 4.07], [2.56, 5.54, 0.11], [8.62, 5.22, 2.06], [8.21, 6.37, 10.34], [10.28, 4.34, 10.99], [0.5, 3.23, 8.68], [2.29, 0.32, 1.27], [5.12, 2.02, 10.61], [6.84, 0.93, 4.64], [6.33, 1.81, 7.83], [7.62, 0.08, 1.0], [4.32, 3.35, 5.18], [2.55, 4.82, 3.49], [5.51, 0.83, 2.1], [8.82, 1.23, 6.99], [9.57, 9.24, 10.49], [5.31, 7.79, 9.25], [9.12, 10.01, 5.75], [0.25, 9.86, 1.71], [3.09, 2.68, 9.09], [2.19, 8.63, 10.95], [3.76, 10.15, 3.84], [0.17, 5.92, 2.78], [5.59, 10.24, 10.45]], "Y": [[7.33, 8.48, 9.79], [1.74, 1.4, 7.8], [2.4, 9.21, 2.09], [7.97, 6.28, 6.64], [6.82, 10.81, 6.54], [1.37, 4.39, 1.55], [4.25, 6.39, 1.27], [0.68, 10.07, 10.44], [4.72, 1.39, 4.07], [5.99, 4.72, 4.57], [4.78, 8.13, 4.45], [9.69, 10.1, 7.9], [6.93, 1.02, 9.99], [4.61, 3.24, 7.36], [9.75, 1.46, 5.03], [2.38, 4.82, 9.08], [7.62, 7.13, 2.69], [10.09, 6.74, 9.27]], "Zr": [[8.09, 3.01, 7.5], [3.84, 9.21, 9.95], [5.47, 3.23, 1.19], [5.92, 9.9, 1.56], [2.23, 10.83, 5.01], [9.21, 9.85, 1.38], [1.33, 8.04, 7.09], [2.16, 3.34, 4.83], [3.13, 1.68, 10.91], [0.57, 1.07, 2.17], [0.06, 4.24, 6.95], [7.58, 1.49, 2.67], [10.42, 9.26, 4.41], [10.47, 2.38, 10.19], [9.77, 4.6, 3.76], [4.56, 7.25, 7.42], [8.25, 4.62, 0.24], [1.54, 6.6, 4.15]]}}, "density": {"method": "The volume that VASP's r²SCAN+rVV10 gave after the learned potential's quench.", "known_error": "It was 4% from the measured density (root mean square) in 45 oxide glasses and dense films.", "g_per_cm3": 5.27}, "thermal_conductivity": {"method": "Calculated by the harmonic theory of Allen and Feldman, in r²SCAN+rVV10 without spin, by our plane-wave PAW DFT code. That relaxed the cell's atoms again at its volume, to 0.003 eV/Å, and found its force constants by perturbation theory, at 500 eV and Γ. They were interpolated to 4×4×4 wavevectors, with the long-ranged forces of the Born charges. A mode's diffusivity sums its couplings to the others by the heat flux, and we gave that sum's delta function a Gaussian's standard deviation of 1.1 meV, which is four spacings of the lower half of the modes. The modes have Bose–Einstein statistics, and the structure is frozen at every temperature. Anharmonicity, the long free paths of sound waves, any electrons' heat and a film's interfaces are left out.", "known_error": "It usually reads low, and it failed its check on films. For about 55 bulk oxide glasses at room temperature, it gave a median 0.8 of the measured value, and 0.65 to 1.1 for eight in ten. About a quarter of those were measured as diffusivities, which we multiplied by our own heat capacities. For 19 oxide and nitride films the median was 0.8 too, but that range was 0.5 to 1.6, and it predicted the changes between one laboratory's films no better than assuming none. In–Zn and In–Ga–Zn oxides read 0.45 to 0.75, and no oxide of Hf or Zr could be checked. Other temperatures are nearly unchecked, and the cold values can be much lower still, as Si₃N₄'s was at 100 K.", "at_300_k_w_per_m_k": 0.968, "along_x_y_and_z_at_300_k_w_per_m_k": [1.0, 0.938, 0.968], "by_temperature_w_per_m_k": {"100 K": 0.486, "150 K": 0.681, "200 K": 0.815, "250 K": 0.906, "300 K": 0.968, "400 K": 1.04, "500 K": 1.08, "600 K": 1.11}}, "dielectric_response": {"method": "Perturbation theory in r²SCAN+rVV10 by our DFT code, on a shifted 2×2×2 mesh, with the ions' part from the harmonic modes at Γ. One soft mode can dominate that part in a cell.", "known_error": "These weren't themselves checked against measurements. In 356 oxide cells both constants were a median 2% above those of a method in VASP, whose static constant erred by about 25% against measured oxides. That one was 1.6 to 1.8 times too high for five of nine films with much La or Zr, and only 0.4 to 0.6 of the four highest measured constants, those of Nb₂O₅, SrTa₂O₆, LaLuO₃ and a bismuth borate.", "electronic_dielectric_constant": 4.26, "static_dielectric_constant": 22.0, "mean_born_charges_e": {"O": -2.5, "Y": 3.86, "Zr": 4.89}}, "notes_on_the_results": {"remarks": ["2 of the 6 melts showed Bragg peaks at first, and ended amorphous only when cooled again, faster."]}, "run_times": ["r²SCAN+rVV10 relaxation, perturbation theory with a field and Allen–Feldman sums in our DFT code (99 atoms): 551 s on 16 vCPUs (AMD EPYC)."]}